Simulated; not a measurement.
{"formula": "AgCoTeO6", "space_group": "Cc", "property": "orbital make-up of the electronic states", "method": {"name": "r²SCAN+U (U = 2.3 eV on Co), with Löwdin's projections of the states", "program": "our DFT code", "known_error": "In our tests on eleven compounds of Cr to Ni, VASP's U, which acts on other orbitals than our DFT code's, gave the d states 1 to 9 points more of the valence edge, in one made the lowest empty state another band's, and moved the d states' centre up by up to 0.4 eV and the anion's p down by up to 0.6 in the five where those were compared, while another choice of orbitals often changes a share by 10 to 60% of itself."}, "notes": ["Our DFT code projects the states on free atoms' orbitals, made orthogonal by Löwdin's method, and our own script averages over energy, so counts and shares are approximate.", "A shell's centre is the mean energy of the middle 80% of its filled states, over all its element's atoms, and its marks are the means around their 10% and 90% points. Its count includes its share of the bonds, so a formally empty shell has one too.", "What a shell has below the lowest energy that is counted, as in the 2s bands of N, O and F, is left out, so its count can be short.", "Energies are from the valence-band top, and states are counted down to −12 eV, or −17 for Te 5s. A shell may have gaps between its marks, so its centre is a mean and needn't be a level. Weight in a distant band can pull a mark far out, and the centre too.", "The U lowers the filled states of the shell that it acts on and raises the empty ones, so these figures depend on its size.", "The shares of the highest filled and the lowest empty state are means over any states that are degenerate with them. Those within 0.3 eV can differ, since a flatter band nearby can outweigh that state.", "The rest of the states lies in shells that aren't named, such as most elements' outer s, or in no orbital, as between the atoms. Most metals' empty p shells aren't projected on, so their neighbours' counts and shares take in part of that weight.", "These states are calculated without spin–orbit coupling, which would split Te 5p.", "The remaining notes are on the crystal's structure and ground state.", "r²SCAN+U can choose the wrong magnetic order, or give one to a crystal that really has none.", "With a U, an order of the d orbitals can distort a crystal far more than it really does."], "caution": "The crystal's structure or ground state is in some doubt; see the notes after the results.", "values": {"filled_shells": {"Ag 4d": {"electrons_per_atom": 9.4, "centre_eV": -2.71, "lower_mark_eV": -4.9, "upper_mark_eV": -0.8}, "Co 3d": {"electrons_per_atom": 6.9, "centre_eV": -3.68, "lower_mark_eV": -6.2, "upper_mark_eV": -1.0}, "Te 5s": {"electrons_per_atom": 0.7, "centre_eV": -9.9, "lower_mark_eV": -10.2, "upper_mark_eV": -6.6}, "Te 5p": {"electrons_per_atom": 1.2, "centre_eV": -5.83, "lower_mark_eV": -6.8, "upper_mark_eV": -2.6}, "O 2p": {"electrons_per_atom": 4.9, "centre_eV": -3.24, "lower_mark_eV": -6.4, "upper_mark_eV": -0.9}}, "shares_within_0.3_eV_of_the_valence_band_top_percent": {"O 2p": 54, "Ag 4d": 33, "Co 3d": 7, "Te 5p": 1, "the rest": 5}, "shares_within_0.3_eV_of_the_conduction_band_bottom_percent": {"Ag 4d": 40, "O 2p": 40, "Co 3d": 12, "Te 5p": 1, "the rest": 6}, "shares_of_the_highest_filled_state_percent": {"O 2p": 54, "Ag 4d": 32, "Co 3d": 9, "Te 5p": 1, "the rest": 4}, "shares_of_the_lowest_empty_state_percent": {"Ag 4d": 39, "O 2p": 36, "Co 3d": 17, "Te 5p": 1, "Te 5s": 1, "the rest": 6}}, "structure": {"cell": {"a": 4.976, "b": 8.765, "c": 9.585, "beta": 93.01}, "sites": [["Ag", "4a", 0, 0.0004, 0], ["Co", "4a", 0.0009, 0.3586, 0.2502], ["Te", "4a", 0.0005, 0.3043, 0.7495], ["O", "4a", 0.1445, 0.4757, 0.8567], ["O", "4a", 0.1844, 0.2194, 0.3566], ["O", "4a", 0.199, 0.1578, 0.8647], ["O", "4a", 0.3015, 0.3449, 0.1366], ["O", "4a", 0.3134, 0.2771, 0.641], ["O", "4a", 0.3555, 0.025, 0.142]], "relaxed_in": "r²SCAN+U (U = 2.3 eV on Co)", "starting_structure": "a calculated one from the Alexandria database"}, "ground_state": {"method": "r²SCAN+U", "program": "our DFT code", "energy_above_hull_meV_per_atom": 58, "magnetic_order": "antiferromagnetic"}, "notes_on_the_results": {"notes": ["The remaining notes are on the crystal's structure and ground state.", "The crystal's structure is within 0.1 Å of space group C2/c.", "The crystal's relaxation began in space group P-31c with 18 atoms in the primitive cell, and didn't keep that symmetry.", "Against the structure on which the magnetic orders were first compared, the lowest one's relaxation strains the crystal by up to 2.9% and shifts atoms by up to 0.34 Å.", "The electrons with a U may settle in several states, and this is the lowest that a search found in this cell.", "The crystal has moments on Ag, which has no U, and in our tests on such compounds the gap in r²SCAN+U was typically a third of HSE06's."]}, "run_times": {"this_property": ["Our DFT code, r²SCAN+U single point with density of states (72 atoms, 54 k-points, 264-point k-mesh for the density of states, spin-polarised): 81 min on 16 vCPUs (AMD EPYC)."]}}